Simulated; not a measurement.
{"formula": "RhIn3", "space_group": "Cmcm", "property": "orbital make-up of the electronic states", "method": {"name": "r²SCAN, with Löwdin's projections of the states", "program": "our DFT code", "known_error": "In our tests on 61 crystals, our DFT code and VASP agreed within 0.05 eV on a centre and 1 point on a share nine times in ten, but another choice of orbitals often changes a share by 10 to 60% of itself, and typically moves a centre by 0.1 eV, or by 0.3 for an early metal's d and 0.7 for a metal's p."}, "notes": ["Our DFT code projects the states on free atoms' orbitals, made orthogonal by Löwdin's method, and our own script averages over energy, so counts and shares are approximate.", "A shell's centre is the mean energy of the middle 80% of its filled states, over all its element's atoms, and its marks are the means around their 10% and 90% points. Its count includes its share of the bonds, so a formally empty shell has one too.", "Energies are from the Fermi level, and states are counted down to −12 eV, or −17 for In 5s and In 5p. A shell may have gaps between its marks, so its centre is a mean and needn't be a level. Weight in a distant band can pull a mark far out, and the centre too.", "Densities of states are of both spins, and are converged to about 5%, except beside narrow peaks and in dips. Those at the Fermi level are averaged over about 0.1 eV, so beside a steep edge they take in its tail.", "The rest of the states lies in shells that aren't named, such as most elements' outer s, or in no orbital, as between the atoms. Most metals' empty p shells aren't projected on, so their neighbours' counts and shares take in part of that weight.", "These states are calculated without spin–orbit coupling, which would split In 5p."], "values": {"filled_shells": {"Rh 4d": {"electrons_per_atom": 8.5, "centre_eV": -2.42, "lower_mark_eV": -4.1, "upper_mark_eV": -1.1}, "In 5s": {"electrons_per_atom": 1.1, "centre_eV": -5.57, "lower_mark_eV": -8.9, "upper_mark_eV": -1.7}, "In 5p": {"electrons_per_atom": 1.9, "centre_eV": -3.65, "lower_mark_eV": -7.9, "upper_mark_eV": -0.7}}, "states_at_the_fermi_level_per_eV_per_atom": 0.32, "mean_states_per_eV_per_atom_in_ranges_from_the_fermi_level": {"−1.5 to 0 eV": 0.48, "−0.3 to 0 eV": 0.33, "0 to 0.3 eV": 0.32, "0 to 1.5 eV": 0.33}, "shares_at_the_fermi_level_percent": {"In 5p": 57, "Rh 4d": 27, "In 5s": 13, "the rest": 4}, "states_at_the_fermi_level_per_eV_per_atom_of_its_element": {"Rh 4d": 0.34, "In 5s": 0.054, "In 5p": 0.24}}, "structure": {"cell": {"a": 3.863, "b": 9.721, "c": 8.812}, "sites": [["Rh", "4c", 0, 0.2327, 0.25], ["In", "4c", 0, 0.9447, 0.25], ["In", "8f", 0, 0.3569, 0.5504]], "relaxed_in": "r²SCAN", "starting_structure": "a calculated one from the Alexandria database"}, "ground_state": {"method": "r²SCAN", "program": "our DFT code", "energy_above_hull_meV_per_atom": 40, "magnetic_order": "none"}, "notes_on_the_results": {"notes": ["Within 1.5 eV of the Fermi level the density of states, per eV and atom and averaged over about 0.1 eV, is highest (0.82) at −1.15 eV. Within 1.5 eV of the Fermi level it is lowest (0.27) at +0.90 eV.", "The remaining notes are on the crystal's structure and ground state.", "The crystal lies 40 meV per atom above another structure of this formula, one from the Materials Project in space group P4_2/mnm."]}, "run_times": {"this_property": ["Our DFT code, r²SCAN single point with density of states (8 atoms, 400 k-points, 2,592-point k-mesh for the density of states): 17 s on 16 vCPUs (AMD EPYC)."]}}